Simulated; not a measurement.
{"formula": "CaFe2As2", "space_group": "I4/mmm", "property": "effective masses", "method": {"name": "HSE06 without phonons, as the bare bands' conductivity masses, averaged over each edge's carriers at 300 K", "program": "dft", "known_error": "Our tests don't cover masses that fail their checks, or that are from a gap under 0.1 eV."}, "notes": ["HSE06 can open a false gap in a magnetic chalcogenide, pnictide or intermetallic compound of V, Cr, Fe, Co or Ni that is really a metal, or make a real gap far too wide: in one of our tests three times the measured one.", "The remaining notes are on the crystal's structure and ground state.", "In square sheets of Fe in tetrahedra, r²SCAN gives moments that are too large, and often a gap. Real crystals with such sheets are mostly metals, with smaller moments or, as in FeSe and LiFeAs, no magnetic order.", "r²SCAN can give a metal moments that are too large, or that the real one lacks, and can choose the wrong order."], "caution": "The crystal's structure or ground state is in some doubt; see the notes after the results.", "structure": {"cell": {"a": 3.896, "c": 12.244}, "sites": [["Ca", "2a", 0, 0, 0], ["Fe", "4d", 0, 0.5, 0.25], ["As", "4e", 0, 0, 0.3672]], "relaxed_in": "r²SCAN", "starting_structure": "a calculated one from the Materials Project"}, "values": {"electron_mass_mₑ": null, "hole_mass_mₑ": null}, "ground_state": {"method": "r²SCAN", "program": "dft", "energy_above_hull_meV_per_atom": 0, "magnetic_order": "antiferromagnetic"}, "notes_on_the_results": {"notes": ["The electrons have no masses, since the DFT code finds no gap of 0.05 eV or more in HSE06 without spin–orbit coupling.", "The holes have no masses, since the DFT code finds no gap of 0.05 eV or more in HSE06 without spin–orbit coupling.", "The remaining notes are on the crystal's structure and ground state.", "In its magnetic order, a distortion strains the crystal by up to 2.1%, which is averaged out in the structure that is given."]}, "run_times": {"this_property": ["HSE06 single point with band energies, 17 runs (10 atoms, 90 k-points, spin-polarised): from 4.7 min (bands at 7 k-points) to 16 min (bands at 11 k-points) on 16 vCPUs, summing to 2.2 h.", "HSE06 single point (10 atoms, 90 k-points, spin-polarised): 3.2 min on 16 vCPUs (Intel Xeon).", "Together these used 36 vCPU-hours."]}}